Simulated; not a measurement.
{"formula": "LaHfCu", "space_group": "P4/nmm", "property": "electric field gradients and quadrupole couplings", "method": {"name": "r²SCAN", "program": "dft", "known_error": "In our tests on 74 crystals, 83 quadrupole couplings of various elements lay typically 10% from the measured ones, and within 25% four times in five, though small ones can be far off."}, "notes": ["The gradients are for atoms at rest. Vzz is the tensor's principal value of largest size. A coupling is the size of eQVzz/h, for the isotope's tabulated quadrupole moment Q (Stone, IAEA, INDC(NDS)-0833, 2021).", "Spin–orbit coupling is left out, which can move the gradients at and beside Hf. In our tests it moved some heavy elements' by next to nothing, and Bi's in Bi₂Se₃ by over half."], "caution": "Some of these results are doubtful; see the notes after them.", "structure": {"origin_choice": 2, "cell": {"a": 3.338, "c": 12.41}, "sites": [["La", "2c", 0.25, 0.25, 0.1319], ["Hf", "2c", 0.25, 0.25, 0.421], ["Cu", "2c", 0.25, 0.25, 0.6926]], "relaxed_in": "r²SCAN", "starting_structure": "a calculated one from the Alexandria database"}, "values": {"sites": {"La": {"Vzz_1e21_V_per_m2": -21.9, "asymmetry": 0.0, "isotope": "139La", "quadrupole_coupling_size_MHz": 109, "highest_NQR_line_MHz": 23.4}, "Hf": {"Vzz_1e21_V_per_m2": 16.9, "asymmetry": 0.0, "isotope": "177Hf", "quadrupole_coupling_size_MHz": 1374, "highest_NQR_line_MHz": 294}, "Cu": {"Vzz_1e21_V_per_m2": -3.12, "asymmetry": 0.0, "Vzz_axis": "along c", "isotope": "63Cu", "quadrupole_coupling_size_MHz": 16.6, "highest_NQR_line_MHz": 8.29}}}, "ground_state": {"method": "r²SCAN", "program": "dft", "energy_above_hull_meV_per_atom": 64, "magnetic_order": "none"}, "notes_on_the_results": {"notes": ["By Löwdin's projections, Cu's d orbitals hold 9.65 electrons, and dxy + dx²−y² − (dxz + dyz)/2 − dz² is +0.01, with z along the axis of Vzz. These counts move charge from anions to cations, so they compare only between sites with like neighbours, and to about 0.03 electron. A positive imbalance makes Vzz more positive, but uneven p orbitals, which aren't counted, often outweigh it.", "At La and Hf, a coarser mesh of k-points may change the gradient by up to a quarter, or by 0.04 × 10²¹ V/m² where it is small."]}, "run_times": {"this_property": ["r²SCAN single point with electric field gradients (6 atoms, 2,890 k-points): 13 s on 16 vCPUs (AMD EPYC).", "r²SCAN single point with electric field gradients (6 atoms, 1,350 k-points): 49 s on 4 vCPUs (Intel Xeon).", "r²SCAN single point (6 atoms, 676 k-points): 52 s on 4 vCPUs (Intel Xeon).", "Together these used 10 vCPU-minutes."]}}